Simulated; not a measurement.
{"formula": "Tl2AgUBr8", "space_group": "P2/m", "property": "magnetic ground state among collinear orders", "method": {"name": "r²SCAN+U (U = 1 eV on uranium)", "program": "dft", "known_error": "On oxides and halides of Ce and uranium we have tested it on only two measured magnets, which are too few to give its error."}, "notes": ["The moments are spins alone, and a site's is that within a sphere whose radius is about 0.4 of its atom's shortest bond.", "A label such as Br2 counts that element's sites, in the structure's order.", "The values with spin–orbit coupling rest on a further run, with no atom moved and the spins started along c. All the others leave it out. A small change in an actinide's spin doesn't show that the coupling matters little.", "The moments on uranium are the spins alone, without the orbital moment, which opposes the spin and is usually as large or larger. The real moments on uranium, and their order, may be quite different, or they may vanish.", "In our tests on UO₂, CeO₂ and CeF₃, the gap in r²SCAN+U was about 1 to 3 eV too narrow (against the measured gaps in Chen and Kaltsoyannis, J. Phys. Chem. C 126, 11426, 2022; Lukens et al., Chemical Science, 2023; and Itoh et al., Journal of Luminescence, 2009)."], "caution": "Some of these results are doubtful; see the notes after them.", "structure": {"cell": {"a": 6.948, "b": 9.756, "c": 6.919, "beta": 96.4}, "sites": [["Tl", "2i", 0, 0.2279, 0], ["Ag", "1g", 0.5, 0, 0.5], ["U", "1h", 0.5, 0.5, 0.5], ["Br", "2m", 0.2795, 0, 0.1862], ["Br", "2n", 0.2821, 0.5, 0.1514], ["Br", "4o", 0.2748, 0.3002, 0.6243]], "relaxed_in": "r²SCAN+U (U = 1 eV on uranium)", "starting_structure": "a calculated one from the Alexandria database"}, "values": {"magnetic_order": "antiferromagnetic", "kind_of_order_is_decided_in_this_method": false, "net_moment_μB_per_formula_unit": 0.0, "site_moments_μB": {"U": [1.28, -1.28], "Br2": [0.05, -0.05], "Br3": [0.05, -0.05]}, "with_spin_orbit": {"sizes_of_spin_moments_μB": {"U": 1.16}}, "without_it_on_the_same_k_points": {"sizes_of_spin_moments_μB": {"U": 1.28}}, "list_of_orders": [{"order": "the ground state's order (spins opposed in none of the U–U pairs at 6.92 Å, all at 6.95 Å and all at 9.76 Å)", "energy_meV_per_magnetic_atom": -0.6}, {"order": "spins opposed in none of the U–U pairs at 6.92 Å, all at 6.95 Å and none at 9.76 Å", "energy_meV_per_magnetic_atom": -0.6}, {"order": "spins opposed in all of the U–U pairs at 6.92 Å, none at 6.95 Å and all at 9.76 Å", "energy_meV_per_magnetic_atom": -0.6}, {"order": "spins opposed in all of the U–U pairs at 6.92 Å, none at 6.95 Å and none at 9.76 Å", "energy_meV_per_magnetic_atom": -0.6}, {"order": "parallel spins", "energy_meV_per_magnetic_atom": 0}]}, "ground_state": {"method": "r²SCAN+U", "program": "dft", "energy_above_hull_meV_per_atom": 57}, "notes_on_the_results": {"notes": ["By their coarse meshes of k-points, the list's energies can be several meV off.", "The lowest orders that were compared lie within 1 meV per magnetic atom of each other, so in this method the crystal would order only below about 10 K, if at all, unless other pairs of spins couple more strongly.", "The magnetic order is undecided, since the lowest states are too close to rank with confidence. One of them has a net moment of 1.0 μB per formula unit, and the values are for another. Spins are parallel out to 6.92 Å, and opposed in all of the U–U pairs at 6.95 Å and in all at 9.24 Å. The spins form alternating (110) layers, 5.6 Å apart. With its spins parallel, the net moment is 1.00 μB per formula unit, which counts the spin outside the spheres too.", "This is the lowest state found from nine collinear starts. The list's distances and energies, per U, are from rougher runs with fewer k-points, on the structure relaxed from parallel spins. With the full k-points, and relaxed only where that promised a gain, this state lies 0.6 meV per U below parallel spins. Relaxing this order promised next to no gain, so its structure is the one to which the parallel start relaxed. The list leaves out further states, from −0.3 up.", "The electrons with a U may settle in several states, and this is the lowest that a search found in this cell."]}}